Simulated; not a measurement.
{"formula": "La7CoBr12", "space_group": "R-3", "property": "relaxed structure and formation energy", "method": {"name": "r²SCAN+rVV10", "program": "dft"}, "notes": ["A learned potential took the relaxation's first steps, and DFT finished it. No distortion of lower symmetry was looked for, except any that an order of spins or orbitals brings, so the crystal may be unstable against one.", "The hull is built from a list of measured and predicted phases of these elements, in the same method. Most of those were relaxed by a learned potential and then loosely by DFT, which in a few left the potential's cell as it was.", "In our tests the cohesive energies of 22 transition metals missed by 0.4 eV per atom on average, and a compound carries its elements' errors in proportion.", "A label such as La1 counts that element's sites, in the structure's order.", "Its gap is called direct or indirect in the zone of the magnetic cell, which is twice as large as the crystal's primitive cell and folds its bands.", "Without a U, the gap in r²SCAN+rVV10 of a compound with moments on an open d shell can be several times too narrow.", "r²SCAN+rVV10 can choose the wrong magnetic order, or give one to a crystal that really has none."], "caution": "Some of these results are doubtful; see the notes after them.", "structure": {"cell": {"a": 15.274, "c": 10.161}, "sites": [["La", "3a", 0, 0, 0], ["La", "18f", 0.0421, 0.1629, 0.3375], ["Co", "3b", 0, 0, 0.5], ["Br", "18f", 0.0259, 0.5883, 0.1615], ["Br", "18f", 0.05, 0.1912, 0.849]], "relaxed_in": "r²SCAN+rVV10", "before_relaxation": {"source": "a calculated one from the Alexandria database", "space_group": "R-3", "cell": {"a": 15.495, "c": 11.114}, "sites": [["La", "3a", 0, 0, 0], ["La", "18f", 0.0367, 0.1631, 0.358], ["Co", "3b", 0, 0, 0.5], ["Br", "18f", 0.0231, 0.5855, 0.151], ["Br", "18f", 0.04, 0.1668, 0.8337]]}}, "values": {"formation_energy_eV_per_atom": -1.87, "energy_above_hull_meV_per_atom": 28, "cohesive_energy_eV_per_atom": 4.49, "band_gap_eV": 0.21, "gap_is_direct": false, "least_direct_gap_eV": 0.31, "density_g_per_cm3": 4.83, "volume_Å3_per_atom": 34.22, "magnetic_order": "antiferromagnetic", "kind_of_order_is_decided_in_this_method": false, "net_moment_μB_per_formula_unit": 0.0, "dimensions_of_bonding": 3, "is_polar": false, "nearest_neighbours_Å": {"La–Co": 2.78, "La–Br": 3.03}, "neighbours": {"La1": "6 Br at 3.04 Å [LaBr₆ octahedron, angles 83 to 97°]", "La2": "1 Co at 2.78 Å, 5 Br at 3.03 to 3.14 Å and 5 La (2 at 3.88, 2 at 3.99 and 1 at 4.09 Å)", "Co": "6 La at 2.78 Å [octahedron]", "Br1": "3 La (1 at 3.03, 1 at 3.05 and 1 at 3.14 Å)", "Br2": "3 La (1 at 3.04, 1 at 3.09 and 1 at 3.11 Å)"}, "lowest_mixture_of_other_formulas": [{"formula": "La2Br5", "space_group": "P2_1/m", "share_of_atoms": 0.583, "formation_energy_eV_per_atom": -2.213, "structure_is_from": "the Materials Project"}, {"formula": "La3CoBr3", "space_group": "I4_132", "share_of_atoms": 0.35, "formation_energy_eV_per_atom": -1.427, "structure_is_by_analogy": true}, {"formula": "LaBr", "space_group": "P6_3/mmc", "share_of_atoms": 0.067, "formation_energy_eV_per_atom": -1.605, "structure_is_by_analogy": true}], "energy_above_that_mixture_meV_per_atom": 28}, "notes_on_the_results": {"notes": ["Its opposed spins lie so far apart that its lead over parallel ones probably comes from another filling of the orbitals, and not from their coupling, so the kind of order isn't decided.", "Through its 6 Br, La1 shares edges with 6 La. Through its 5 Br, La2 shares edges with 2 La, and corners with 6 La (La–Br–La 77 to 177°). That count leaves out Co.", "The formation energy is relative to double hcp La, ferromagnetic fcc Co (lower in r²SCAN+rVV10 than its usual form) and solid Br₂.", "Another structure of this formula, one from Alexandria in space group R-3 too but with its atoms arranged differently, lies 14 meV per atom above the crystal.", "A distortion to a lower symmetry strains the crystal by up to 1.2% and shifts atoms by up to 0.08 Å, which is averaged out in the structure that is given."], "on_the_method": {"known_error": "On compounds with a large volume per atom in our tests, it missed measured formation enthalpies by 0.06 eV per atom and volumes by 1.7% on average. Its competing phases and elements may have used any of our builds. Put on one zero, their energies agreed within 0.13 meV per atom in nine of ten, but about one magnetic run in fifty ended in another state."}}, "run_times": {"relaxation_and_ground_state": ["The learned potential PET-OMat, first guess at the structure, which DFT may not use (20 atoms): 11 s on 4 vCPUs (AMD EPYC).", "r²SCAN+rVV10 single point, 26 runs: from 10 s (20 atoms, 3×3×3 k-mesh, spin-polarised, light settings) to 2.8 min (40 atoms, 32 k-points, spin-polarised) on 16 vCPUs, summing to 18 min.", "r²SCAN+rVV10 single point (20 atoms, 3×3×3 k-mesh, light settings): 26 s on 4 vCPUs (Intel Xeon).", "r²SCAN+rVV10 relaxation, 10 runs: from 22 s (20 atoms, 4×4×4 k-mesh, spin-polarised, 2 steps) to 8.7 min (20 atoms, 4×4×4 k-mesh, spin-polarised, 9 steps) on 16 vCPUs, summing to 29 min.", "r²SCAN+rVV10 single point with band energies, 2 runs (40 atoms, 32 k-points, spin-polarised): 98 s (bands at 31 k-points) and 8.0 min (bands at 88 k-points) on 16 vCPUs.", "Together these used 15 vCPU-hours."]}}